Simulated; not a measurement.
{"formula": "MgCdSe2", "space_group": "Cm", "property": "band gap under pressure", "method": {"name": "r²SCAN+rVV10, from cells of slightly less and more volume with the shape and atoms relaxed, at 0 K", "program": "dft", "known_error": "In our tests of r²SCAN on nine mostly stiff crystals without moments, the gap's dE/d ln V was on average 1.0 eV from the measured one and its dE/dP 7 meV per GPa, though a soft crystal's error per GPa can be many times that."}, "notes": ["The remaining notes are on the crystal's structure and ground state.", "The gap in r²SCAN+rVV10 is typically 20 to 30% too narrow, by our tests."], "values": {"gap_slope_with_pressure_meV_per_GPa": 63.5, "gap_slope_with_log_volume_eV": -3.31, "least_direct_gap_slope_with_log_volume_eV": -3.31, "hydrostatic_bulk_modulus_GPa": 52.1}, "structure": {"cell": {"a": 15.682, "b": 4.265, "c": 7.363, "beta": 117.87}, "sites": [["Mg", "2a", 0, 0, 0], ["Mg", "2a", 0.2528, 0, 0.5879], ["Cd", "2a", 0.5027, 0, 0.5003], ["Cd", "2a", 0.7496, 0, 0.081], ["Se", "2a", 0.0674, 0, 0.392], ["Se", "2a", 0.3123, 0, 0.3175], ["Se", "2a", 0.5588, 0, 0.899], ["Se", "2a", 0.814, 0, 0.8071]], "relaxed_in": "r²SCAN+rVV10", "starting_structure": "a calculated one from the Alexandria database"}, "ground_state": {"method": "r²SCAN+rVV10", "program": "dft", "energy_above_hull_meV_per_atom": 12, "band_gap_eV": 2.06, "magnetic_order": "none"}, "notes_on_the_results": {"notes": ["With 2% less and more volume (steps of 0.02 in ln V), and the shape and atoms relaxed, the pressure changes by +1.09 and −1.00 GPa, which is a bulk modulus of 52.1 GPa. Each 1% of volume changes a by 0.33%, b by 0.34% and c by 0.34%, and the angles too.", "The r²SCAN+rVV10 gap changes by +66 meV when squeezed and by −66 meV when stretched, so dE/d ln V is −3.31 eV and dE/dP is 63.5 meV per GPa.", "The gap stays direct, so the least direct gap has nearly the same slope."]}, "run_times": {"this_property": ["r²SCAN+rVV10 relaxation in a fixed cell, 7 runs (8 atoms, 200 k-points): from 14 s (2 steps) to 28 s (5 steps) on 16 vCPUs, summing to 2.6 min.", "r²SCAN+rVV10 single point with band energies, 3 runs (8 atoms, 48 k-points, bands at 34 k-points): 9 to 10 s each on 4 vCPUs (AMD EPYC), summing to 29 s.", "Together these used 44 vCPU-minutes."]}}